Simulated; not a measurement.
{"formula": "SbNSe", "space_group": "P2_1/c", "property": "Bader charges", "method": {"name": "r²SCAN+rVV10, with Bader's analysis of the density", "program": "our DFT code", "known_error": "In our tests on over 100 crystals, our DFT code's and VASP's mean charges of an element differed by 0.01 e in the median, and by about 0.3 e at most, in perchlorates, where our DFT code's match a calculation with all the electrons."}, "notes": ["A Bader charge is not an oxidation state: in a salt it's usually smaller, and in an alloy it also counts how the atoms share the space.", "Our own script averages the atoms' charges, and gives any maximum of the density on a bond between two like atoms of a non-metal or metalloid to those atoms.", "The values leave out spin–orbit coupling.", "The remaining notes are on the crystal's structure and ground state.", "The gap in r²SCAN+rVV10 is typically 20 to 30% too narrow, by our tests.", "With spin–orbit coupling a gap in r²SCAN+rVV10 is usually too narrow, so it needn't be nearer the real one than the gap without."], "values": {"mean_charges_e": {"Sb": 0.66, "N": -0.02, "Se": -0.64}, "mean_basin_volumes_Å3": {"Sb": 31.4, "N": 18.7, "Se": 36.4}}, "structure": {"cell": {"a": 8.624, "b": 5.046, "c": 8.933, "beta": 98.01}, "sites": [["Sb", "4e", 0.0934, 0.1711, 0.4165], ["N", "4e", 0.4947, 0.1062, 0.0108], ["Se", "4e", 0.171, 0.6919, 0.7288]], "relaxed_in": "r²SCAN+rVV10", "starting_structure": "a calculated one from the Open Quantum Materials Database"}, "ground_state": {"method": "r²SCAN+rVV10", "program": "our DFT code", "energy_above_hull_meV_per_atom": 90, "magnetic_order": "none"}, "notes_on_the_results": {"notes": ["The basins leave out 10% of the cell, where the density is under 0.001 electrons per bohr³."]}, "run_times": {"this_property": ["Our DFT code, r²SCAN+rVV10 single point with Bader charges (12 atoms, 120 k-points): 14 s on 16 vCPUs (AMD EPYC)."]}}